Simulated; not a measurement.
{"formula": "Mg2SeS", "space_group": "P3m1", "property": "point defect", "of": {"defect": "Li on Mg's site", "site": ["Mg", "1a", 0, 0, 0]}, "method": {"name": "r²SCAN supercell at one k-point, searched from several starting structures in PBEsol, corrected for its size, and set against HSE06's band edges", "program": "VASP 6.6.1, with our DFT code for the band edges and the permittivity, and pydefect 0.10.1 for the correction", "known_error": "Twenty-four acceptors' levels were 0.26 eV from measured ones on average, and mostly too deep; formation energies were 0.5 eV off for Schottky and Frenkel pairs, nearly all in halides, and a like calculation of neutral oxygen vacancies was 0.8 eV off."}, "notes": ["Only the nearest neighbours are listed, so longer bonds may be left out.", "The remaining notes are on the crystal's structure and ground state.", "The gap in r²SCAN is typically 20 to 30% too narrow, by our tests."], "caution": "Some of these results are doubtful; see the notes after them.", "values": {"stable_charges": null, "transition_levels": null, "formation_energy_with_fermi_level_at_valence_band_top_eV": null, "formation_energy_with_fermi_level_in_mid_gap_eV": null}, "structure": {"cell": {"a": 4.123, "c": 6.64}, "sites": [["Mg", "1a", 0, 0, 0], ["Mg", "1b", "1/3", "2/3", 0.4769], ["Se", "1a", 0, 0, 0.6111], ["S", "1b", "1/3", "2/3", 0.1073]], "relaxed_in": "r²SCAN", "starting_structure": "a calculated one from the Open Quantum Materials Database"}, "ground_state": {"method": "r²SCAN", "program": "our DFT code", "energy_above_hull_meV_per_atom": 21, "magnetic_order": "none"}, "notes_on_the_results": {"notes": ["Charges from +3 to −1 were calculated, in a supercell of 48 atoms whose images lie 10.6 Å apart. There, at one mean-value k-point, away from Γ, VASP relaxed 18 defect structures with PBEsol, and then, with r²SCAN, the best at each charge that the defect held. A relaxation stops, often at its first step in the second functional, once it is predicted to gain under 4 meV more in the first or 8 meV in the second, and that gain is counted. One that runs out of steps may have up to 50 meV left. The size correction (after Kumagai and Oba) uses a static permittivity of 6.4 to 7.0 by axis. Of two sites it is on the one that is lowest at a charge of −1, by 0.04 eV in PBEsol. Its other charges were started only there, and on another site its levels may differ.", "The band edges are HSE06's, by our DFT code, 3.9 eV apart. Aligned by the mean electrostatic potential, HSE06's valence-band top lies 0.37 eV below r²SCAN's, and its conduction-band bottom 0.04 eV below r²SCAN's, whose gap is 3.52 eV with the supercell's settings. Unless it is said below, a deep level stays put while those edges move, so its depth changes by that edge's shift.", "The defect's levels aren't settled, since at a charge of +3 the whole cell rearranged. Started from the same rearrangement, the perfect supercell gains nothing that matters in PBEsol, so the rearrangement is the defect's own, and reaches too far for this cell.", "The study goes on without counting those runs of the defect, so none of the numbers below is settled. That leaves no calculated state at a charge of +3, though one there may be stable. It may lie far lower, so any formation energy below may be far too high, and any charge beyond those that were calculated is a guess. As the Fermi level rises through the gap, the defect's charge goes from 0 to −1. (0/−1) lies 1.15 eV above the valence-band top and 2.70 eV below the conduction-band bottom: its hole traps itself on a single Se (one with 1 Li and 3 Mg neighbours). That comes from the closed shell's own orbital, counted from the band edge, which avoids the self-interaction that spreads such a carrier. This level moves with that edge, so HSE06's shift is no part of its depth. A missing state could only deepen the acceptor level.", "At a charge of −1, it has 3 S at 2.51 Å and 1 Se at 2.58 Å, where Mg had 3 S at 2.48 Å and 1 Se at 2.58 Å. At a charge of 0 the defect has the trapped hole. 80% of its orbital is on one Se. The Se's 3 bonds to Mg, of 2.51 Å, lengthen by 0.09 Å, and its bond to Li, of 2.58 Å, lengthens by 0.80 Å. The Se moves 0.43 Å relative to those neighbours.", "Formation energy, not settled: 0.26 eV with the Fermi level in mid-gap (1.04 eV at the valence-band top and −1.67 eV at the conduction-band bottom), under the conditions of growth that favour the defect most, with chemical potentials, counted from the elements at 0 K, of −2.13 eV for Li and −2.91 eV for Mg, in equilibrium with solid MgSe from the Materials Project, solid Li₂Se from the Materials Project and solid MgSe₂ from the Materials Project. Where the energy is below zero, the defect would form until it had moved the Fermi level. These energies put the crystal 21 meV per atom above its competing phases of other formulas, which is within the functional's error, so it is taken as level with them, which narrows the chemical potentials' range or fixes them.", "At a charge of 0 the defect can capture an electron from the conduction-band bottom, which frees 2.70 eV. Its luminescence isn't settled, since its levels aren't, so these numbers are only for information. The atoms then move, by 3.6 amu^½ Å in mass-weighted distance, and give 0.77 eV to phonons, so the emission peaks at 1.94 eV. Of that relaxation, 0.16 eV is the correction for the cell's size, mostly for the ions' polarisation beyond it. The motion and its forces are only those within the cell. By the forces that set off that motion, the phonons' mean energy is 30 meV, and so the Huang–Rhys factor is 25. That makes the band 0.36 eV wide at half its height in the cold, and 0.49 eV at 300 K. The two states' parabolas cross 1.2 eV up, which is the classical barrier to capture without light. Any error in HSE06's gap passes into these energies.", "At a charge of +3 at least one starting structure didn't settle, or rearranged the whole cell, and is left out.", "These further numbers aren't settled. A state at a charge of +3 isn't counted, since the whole cell rearranged. If it is counted, then by r²SCAN's own states, at +3, +2, +1, 0 and −1, without the trapped one, the uncounted state at a charge of +3 misses being stable by 0.25 eV."]}, "run_times": {"this_property": ["Our DFT code, r²SCAN single point (4 atoms, 144 k-points): 3 s on 4 vCPUs (AMD EPYC).", "Our DFT code, HSE06 single point with band energies (4 atoms, 75 k-points, bands at 1 k-point): 10 s on 16 vCPUs (AMD EPYC).", "Our DFT code, r²SCAN single point with band energies (4 atoms, 240 k-points, bands at 4 k-points): 6 s on 4 vCPUs (AMD EPYC).", "Our DFT code, r²SCAN DFPT Γ-point phonons, permittivity and Born charges with their ground state (4 atoms, 144 k-points, further k-points of its own for the field's response): 18 s on 4 vCPUs (AMD EPYC).", "pydefect, finite-size charge corrections, 23 runs: 2 to 4 s each on 4 vCPUs (AMD EPYC), summing to 55 s.", "Its runs, timed or not, include those on the perfect crystal, and any on an element, but not those behind its hull of competing phases."]}}